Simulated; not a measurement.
{"formula": "FeSn4", "space_group": "I4/mmm", "property": "magnetic ground state among collinear orders", "method": {"name": "r²SCAN", "program": "dft", "known_error": "On metals of V to Ni other than oxides and halides in our tests, it told rightly whether a magnet has a net moment or is an antiferromagnet in 82 of 96, made strong magnets' net moments 14% too large on average, and gave moments to 13 of 22 that have no magnetic order. Its competing phases and elements may have used any of our builds. Put on one zero, their energies agreed within 0.13 meV per atom in nine of ten, but about one magnetic run in fifty ended in another state."}, "notes": ["The moments are spins alone, and a site's is that within a sphere whose radius is about 0.4 of its atom's shortest bond.", "The values with spin–orbit coupling rest on a further run, with no atom moved and the spins started along c. All the others leave it out.", "The polarisation is averaged over about 0.1 eV.", "Moments that are too large can reverse the polarisation's sign, as they do in iron.", "r²SCAN puts the magnetic metals Cr, Fe and Co too low in energy beside many of their compounds, so one that has been made can seem unstable, most of all where that element is among its competing phases. r²SCAN puts grey tin, the reference for Sn, about 0.1 eV per atom too far below white tin, the metal (against the real difference in Mehl et al., arXiv:2010.07168). So a metal's formation energy can be about 0.1 eV too high for each Sn atom, as our fit to measured intermetallics also finds, with a wide scatter. That changes its energy above the hull only where elemental Sn is a competing phase.", "In our tests r²SCAN made most magnetic metals' net moments too large, a few by over half. A weak moment can be several times too large, and even a large one may not be real."], "caution": "Some of these results are doubtful; see the notes after them.", "values": {"magnetic_order": "ferromagnetic", "kind_of_order_is_decided_in_this_method": false, "net_moment_μB_per_formula_unit": 1.8, "magnetisation_T": 0.17, "site_moments_μB": {"Fe": 2.2, "Sn": -0.04}, "spin_polarisation_at_fermi_level_percent": 10, "with_spin_orbit": {"sizes_of_spin_moments_μB": {"Fe": 2.21}, "net_spin_moment_μB_per_formula_unit": 1.8}, "without_it_on_the_same_k_points": {"sizes_of_spin_moments_μB": {"Fe": 2.21}, "net_spin_moment_μB_per_formula_unit": 1.8}, "list_of_orders": [{"order": "spins opposed in all of the Fe–Fe pairs at 4.42 Å, none at 6.26 Å and half at 6.89 Å (2.7 μB on Fe)", "energy_meV_per_magnetic_atom": -4.9}, {"order": "parallel spins", "energy_meV_per_magnetic_atom": 0}, {"order": "spins opposed in half of the Fe–Fe pairs at 4.42 Å, all at 6.26 Å and half at 6.89 Å", "energy_meV_per_magnetic_atom": 5.4}, {"order": "spins opposed in 1/4 of the Fe–Fe pairs at 4.42 Å, half at 6.26 Å and 1/4 at 6.89 Å", "energy_meV_per_magnetic_atom": 7.7}]}, "structure": {"cell": {"a": 4.421, "c": 12.288}, "sites": [["Fe", "2a", 0, 0, 0], ["Sn", "8g", 0, 0.5, 0.1299]], "relaxed_in": "r²SCAN", "starting_structure": "a calculated one from the Alexandria database"}, "ground_state": {"method": "r²SCAN", "program": "dft", "energy_above_hull_meV_per_atom": 153}, "notes_on_the_results": {"notes": ["By their coarse meshes of k-points, the list's energies can be several meV off.", "The crystal's relaxation began in space group Ccce with 10 atoms in the primitive cell, and ended within 0.03 Å of the higher symmetry of space group I4/mmm.", "The magnetic order is undecided, since the lowest states are too close to rank with confidence. One of them has opposed spins and no net moment, and the values are for another.", "This is the lowest state found from 16 collinear starts. The list's distances and energies, per Fe, are from rougher runs with fewer k-points, on the structure relaxed from parallel spins. With the two compared states relaxed and with the full k-points, the best other state lies 1.3 meV per Fe higher. The list leaves out further states, from +12.1 up."]}}